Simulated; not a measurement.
{"material": "amorphous In₂O₃", "defect": "Pd in place of In", "method": "These results are calculated by density functional theory, in the hybrid HSE06 unless a key names another functional. The film is modelled by 6 periodic cells, with no surface, which were chosen from 8 for a low energy and a wide gap. First the learned potential PET-MAD-S 1.6 quenched them from the melt at about 60 K/ps, with springs to keep hot anions from pairing. r²SCAN then aged each by keeping whichever of over 100 local disturbances lowered it, and r²SCAN+rVV10 relaxed it to zero stress. Plain r²SCAN then relaxed its atoms once more. Each site is a random In atom of a cell. The film only relaxes about the defect, and isn't melted or annealed with it, so an impurity that was there during growth may be bonded otherwise. Our plane-wave PAW DFT code relaxed each charge at fixed volume and spin, first in r²SCAN (500 eV) from distorted starts and from the neighbouring charges' structures, and then in HSE06 (450 eV) from the best of those, at the k-point (¼, ¼, ¼), with Γ too for the band edges. Spin–orbit coupling and zero-point motion are left out. Charged cells have Kumagai and Oba's correction, and vertical levels that of Gake et al., both in our own code, with the film's dielectric constants from perturbation theory in r²SCAN, at Γ in one to three of its cells.", "known_error": "In our tests, mostly on vacancies, H and main-group guests in oxides and nitrides, a site's thermodynamic level in HSE06 moved by 0.05 eV in VASP at the same structures (root mean square), by 0.2 in a cell four times as large, and by 0.2 with 60% more starts, which moved a mean of six sites by 0.1. Most hardly moved, and a few by 1 eV or more. Those starts moved HSE06's vertical levels by 0.4 eV, and formation energies in both HSE06 and r²SCAN by 0.2, apart from two sites in Si₃N₄. Where we compared them, HSE06's gaps of such cells lay from about 1.5 eV under measured ones (SiO₂ and AlN) to about 1 over (Nb₂O₅), so whether a level near an edge is in a real film's gap isn't settled.", "check_against_measurements": "In HSE06, eleven vertical levels in amorphous oxides were 0.9 eV from measured absorption, photoemission and detrapping energies (root mean square), which misses our bar of 0.6, though an absorption also has the attraction that these leave out. The error in a change was 1.2 eV, against 2.1 for predicting none. HSE06's thermodynamic levels in two silicate glasses failed against redox potentials in melts: under 80% of pairs were in order, and changes were worse than predicting none. A melt compensates each charge and these cells don't, and the errors follow the defect's charge, by about 1 eV for each unit.", "definitions": "A level is the Fermi level at which two relaxed charges are equal in energy, whatever barrier lies between them. A vertical level keeps the atoms of its first charge, and has no attraction between electron and hole. Each method's edges are its own highest filled and lowest empty levels of the same cell with nothing added. They can be tail states, and they and the film's own traps can lie on the miscoordinated atoms that a fast quench leaves. U is the level at which a charge gains an electron less that at which it loses one. It is given only at sites where every carrier is on or beside the defect, and the spin on the Pd changes in both steps with no bond between anions made or broken, so its mean needn't be the difference of the mean levels. A carrier counts as spread if under about half of it lies in a sphere of 15 atoms' volume. So small a cell can't hold a shallow, hydrogen-like state. A state with no unpaired electron is spin-restricted. Each method has its own state of each charge, which is the lowest that it found, except that one with a spread carrier has to be 0.7 eV lower to count, and one with a carrier trapped elsewhere 0.5 eV. Charges that weren't tried can be lower, as the film itself can trap further carriers. A bond is any contact within 0.45 Å of the covalent radii's sum that no third atom bridges at over 80°. Formation energies have the Fermi level at the method's own valence edge, and exchange atoms with fcc Pd and tetragonal In. They leave out what the glass itself gained, where undoing the defect shows a gain. If the Pd held all the change, its formal valence would be the charge plus 3. An atom's spin or share is that in its Voronoi cell.", "charges_tried": ["+1", "0", "−1", "−2", "−3"], "site": "6 of 6", "place_angstrom": [1.99, 6.27, 1.59], "bonds_of_the_In_that_was_there_in_r2scan": "O at 2.07, O at 2.08, O at 2.13, O at 2.21, O at 2.29 Å", "the_host_cells_atoms_by_number_of_bonds_in_r2scan": {"In": {"4": 2, "5": 14, "6": 26}, "O": {"3": 18, "4": 45}}, "structure_before_relaxing_made_from_the_r2scan_host": {"lattice_angstrom": [[11.259, -0.035, -0.654], [-0.027, 11.028, 0.091], [-0.638, 0.089, 11.024]], "positions_angstrom": {"In1": [0.72, 10.88, 9.2], "In2": [7.15, 8.45, 10.65], "In3": [4.49, 6.58, 10.65], "In4": [0.12, 1.04, 3.7], "In5": [6.17, 4.48, 4.5], "In6": [6.63, -0.08, 4.91], "In7": [7.61, 6.42, 7.94], "In8": [10.41, 7.83, 2.29], "In9": [1.18, 4.99, 9.66], "In10": [8.27, 10.17, 2.39], "In11": [10.81, 8.02, 9.07], "In12": [3.63, 9.6, 10.62], "In13": [7.71, 7.74, 4.87], "In14": [8.23, 2.53, 2.06], "In15": [1.79, 7.67, 4.61], "In16": [2.97, 4.67, 5.1], "In17": [6.49, 0.82, 10.46], "In18": [0.87, 2.53, 6.79], "In19": [9.32, 2.75, 8.66], "In20": [5.06, 8.12, 2.64], "In21": [4.71, 7.29, 5.83], "In22": [-0.7, 5.95, 6.53], "In23": [1.87, 10.05, 2.02], "In24": [1.62, 2.41, 0.79], "In25": [3.01, 10.61, 6.04], "In26": [4.08, 4.63, 8.11], "In27": [4.63, 3.55, 1.15], "In28": [5.5, 9.62, 8.06], "In29": [9.04, 2.07, 5.19], "In30": [2.17, 7.76, 7.84], "In31": [10.31, 10.77, -0.1], "In32": [6.56, 4.09, 10.12], "In33": [7.63, 5.96, 1.83], "In34": [10.71, 9.65, 5.24], "In35": [3.25, 1.99, 3.69], "In36": [8.71, 10.1, 7.73], "In37": [10.16, 5.12, -0.29], "In38": [6.27, 1.98, 7.12], "In39": [0.11, 4.35, 3.65], "In40": [3.28, 1.84, 8.97], "In41": [5.28, 0.47, 1.94], "O42": [10.8, 5.76, 1.65], "O43": [1.98, 3.65, 8.28], "O44": [2.46, 2.71, 5.44], "O45": [6.4, 7.57, 1.16], "O46": [0.03, 9.66, 11.04], "O47": [4.36, 3.42, 9.99], "O48": [8.71, 8.06, 8.79], "O49": [2.01, 0.73, 7.52], "O50": [0.33, 6.61, 8.25], "O51": [1.97, 5.71, 3.6], "O52": [1.72, 1.25, 10.27], "O53": [8.78, 3.69, 0.42], "O54": [10.75, 9.52, 7.48], "O55": [9.86, 0.67, 8.89], "O56": [3.73, 7.26, 1.06], "O57": [8.85, 0.79, 0.81], "O58": [7.88, 0.71, 6.55], "O59": [6.47, 7.98, 6.83], "O60": [3.58, 1.78, 1.6], "O61": [7.17, 2.28, 9.05], "O62": [5.83, 5.66, 8.89], "O63": [2.01, 9.12, 9.42], "O64": [6.0, 6.63, 4.13], "O65": [10.35, 10.03, 3.13], "O66": [0.6, 0.63, 1.64], "O67": [1.29, 2.82, 2.88], "O68": [7.2, 10.22, 9.25], "O69": [0.07, 6.41, 10.91], "O70": [4.99, 0.82, 3.92], "O71": [8.54, 7.45, 2.99], "O72": [7.96, 0.91, 3.56], "O73": [4.39, 3.87, 3.46], "O74": [1.46, 9.16, 6.14], "O75": [-1.11, 3.02, 7.43], "O76": [10.92, 0.86, 5.14], "O77": [4.58, 0.19, 9.49], "O78": [11.7, 4.45, 5.03], "O79": [3.84, 8.84, 7.1], "O80": [8.66, 9.43, 5.66], "O81": [3.89, 9.91, 1.58], "O82": [-0.4, 3.61, 10.58], "O83": [6.63, 9.36, 3.66], "O84": [3.76, 8.4, 4.26], "O85": [5.19, 0.07, 6.49], "O86": [10.0, 2.68, 3.29], "O87": [10.95, 7.44, 4.43], "O88": [6.58, 10.27, 0.96], "O89": [7.65, 4.31, 3.07], "O90": [8.5, 6.41, -0.04], "O91": [9.36, 9.09, 0.81], "O92": [2.63, 6.5, 6.2], "O93": [7.21, 3.11, 5.65], "O94": [1.22, 8.18, 2.58], "O95": [2.67, 4.4, 0.62], "O96": [8.54, 6.17, 6.06], "O97": [4.43, 2.69, 7.41], "O98": [2.13, 0.1, 3.97], "O99": [5.13, 8.39, 9.74], "O100": [6.36, 2.08, 1.05], "O101": [3.0, 6.17, 9.16], "O102": [8.54, 4.75, 8.85], "O103": [4.83, 5.14, 6.11], "O104": [6.05, 4.98, 0.72], "Pd105": [1.99, 6.27, 1.59]}}, "gap_in_hse06_ev": 1.91, "gap_in_r2scan_ev": 0.88, "levels": [{"charges": "+1/0", "above_valence_edge_in_hse06_ev": 1.49, "below_conduction_edge_in_hse06_ev": 0.42, "above_valence_edge_in_r2scan_ev": 0.88}, {"charges": "0/−1", "above_valence_edge_in_hse06_ev": 2.04, "below_conduction_edge_in_hse06_ev": -0.13, "above_valence_edge_in_r2scan_ev": 1.4, "notes_on_hse06": ["Here it lies above the conduction edge, so charge −1 is at best metastable."]}, {"charges": "−1/−2", "above_valence_edge_in_hse06_ev": 2.73, "below_conduction_edge_in_hse06_ev": -0.81, "above_valence_edge_in_r2scan_ev": 2.07, "notes_on_hse06": ["Here it lies above the conduction edge, so charge −2 is at best metastable."]}, {"charges": "−2/−3", "above_valence_edge_in_hse06_ev": 3.3, "below_conduction_edge_in_hse06_ev": -1.39, "above_valence_edge_in_r2scan_ev": 2.33, "notes_on_hse06": ["Here it lies above the conduction edge, so charge −3 is at best metastable."]}], "vertical_levels": [{"from_charge": "0", "to_charge": "+1", "above_valence_edge_in_hse06_ev": 0.16, "below_conduction_edge_in_hse06_ev": 1.75}, {"from_charge": "−1", "to_charge": "0", "above_valence_edge_in_hse06_ev": 0.44, "below_conduction_edge_in_hse06_ev": 1.47}, {"from_charge": "−2", "to_charge": "−1", "above_valence_edge_in_hse06_ev": 1.52, "below_conduction_edge_in_hse06_ev": 0.39}, {"from_charge": "−3", "to_charge": "−2", "above_valence_edge_in_hse06_ev": 2.29, "below_conduction_edge_in_hse06_ev": -0.37, "notes_on_hse06": ["Here it lies within the conduction band."]}], "u_by_charge_in_hse06_ev": {"0": 0.55, "−1": 0.69, "−2": 0.57}, "states_in_hse06": [{"charge": "+1", "unpaired_electrons": 0, "carriers": "on or beside the defect", "lowest_of_the_charges_tried_at_fermi_levels": "below 1.49 eV", "formation_energy_in_r2scan_ev": 3.34, "correction_included_in_hse06_ev": 0.11, "bonds_of_the_added_Pd": "O at 1.96, O at 1.99, O at 2.01, O at 2.02, O at 2.04, O at 2.06 Å", "unpaired_electrons_tried_in_either_method": [0, 2, 4], "starts": {"HSE06": 1, "r²SCAN": 16}, "largest_force_ev_per_angstrom": 0.018, "relaxed_positions_of_atoms_that_moved_over_0.15_angstrom": {"In3": [4.32, 6.67, 10.76], "In4": [0.19, 0.89, 3.72], "In11": [10.68, 7.9, 8.99], "In12": [3.85, 9.77, 10.52], "In23": [1.86, 9.72, 1.51], "In27": [4.47, 3.75, 1.33], "In32": [6.3, 3.91, 10.31], "In41": [5.23, 0.6, 1.81], "O42": [11.13, 5.61, 1.55], "O46": [-0.1, 9.54, 10.92], "O47": [4.11, 3.53, 10.12], "O51": [2.1, 5.8, 3.57], "O52": [1.75, 1.11, 10.35], "O56": [3.53, 7.04, 1.29], "O62": [5.95, 5.5, 8.95], "O63": [2.15, 9.19, 9.49], "O66": [0.69, 0.4, 1.66], "O67": [1.29, 2.67, 2.9], "O70": [5.05, 0.88, 3.79], "O71": [8.56, 7.31, 3.05], "O77": [4.68, 0.33, 9.4], "O90": [8.7, 6.5, 0.24], "O94": [1.15, 8.01, 2.47], "O95": [2.5, 4.55, 0.83], "O97": [4.48, 2.72, 7.55], "O98": [2.18, 0.16, 4.21], "O100": [6.4, 2.16, 0.91], "O102": [8.92, 4.88, 8.75], "Pd105": [1.76, 6.22, 1.68]}}, {"charge": "0", "unpaired_electrons": 1, "carriers": "on or beside the defect", "lowest_of_the_charges_tried_at_fermi_levels": "above 1.49 eV", "formation_energy_in_r2scan_ev": 4.22, "bonds_of_the_added_Pd": "O at 1.99, O at 2.02, O at 2.05, O at 2.06, O at 2.32, O at 2.41 Å", "atoms_with_most_spin": [{"atom": "Pd105", "spin": 0.66}, {"atom": "O95", "spin": 0.14, "from_the_added_atom_angstrom": 2.4, "bonds": "In at 2.16, In at 2.16, In at 2.18, Pd at 2.41 Å"}, {"atom": "O94", "spin": 0.11, "from_the_added_atom_angstrom": 2.3, "bonds": "In at 2.05, In at 2.08, In at 2.14, Pd at 2.32 Å"}], "other_minima": [{"uncorrected_energy_over_this_in_hse06_ev": 0.92, "unpaired_electrons": 3}], "unpaired_electrons_tried_in_either_method": [1, 3], "starts": {"HSE06": 3, "r²SCAN": 16}, "largest_force_ev_per_angstrom": 0.024, "relaxed_positions_of_atoms_that_moved_over_0.15_angstrom": {"In2": [7.0, 8.51, 10.81], "In3": [4.31, 6.61, 10.77], "In12": [3.54, 9.73, 10.5], "In20": [4.96, 8.01, 2.7], "O42": [11.05, 5.72, 1.55], "O53": [8.69, 3.88, 0.51], "O56": [3.58, 6.96, 1.31], "O71": [8.62, 7.16, 3.01], "Pd105": [1.74, 6.21, 1.68]}}, {"charge": "−1", "unpaired_electrons": 0, "carriers": "on or beside the defect", "formation_energy_in_r2scan_ev": 5.61, "correction_included_in_hse06_ev": 0.1, "bonds_of_the_added_Pd": "O at 2.02, O at 2.03, O at 2.11, O at 2.18 Å", "other_minima": [{"uncorrected_energy_over_this_in_hse06_ev": 0.05, "unpaired_electrons": 2}], "unpaired_electrons_tried_in_either_method": [0, 2], "starts": {"HSE06": 2, "r²SCAN": 16}, "largest_force_ev_per_angstrom": 0.013, "relaxed_positions_of_atoms_that_moved_over_0.15_angstrom": {"In9": [1.23, 5.11, 9.82], "O42": [10.24, 5.71, 1.82], "O51": [1.71, 5.66, 3.54], "O56": [3.75, 7.47, 0.69], "O69": [-0.11, 6.39, 10.84], "O71": [8.51, 7.68, 2.96], "O75": [-1.13, 2.87, 7.49], "O78": [11.54, 4.43, 5.03], "O84": [3.78, 8.25, 4.17], "O90": [8.4, 6.39, -0.17], "O95": [2.82, 4.64, 0.75], "Pd105": [2.42, 6.41, 1.81]}}, {"charge": "−2", "unpaired_electrons": 1, "carriers": "on or beside the defect", "formation_energy_in_r2scan_ev": 7.68, "correction_included_in_hse06_ev": 0.42, "bonds_of_the_added_Pd": "O at 2.10, O at 2.11, O at 2.45 Å", "atoms_with_most_spin": [{"atom": "Pd105", "spin": 0.79}], "other_minima": [{"uncorrected_energy_over_this_in_hse06_ev": 0.41, "unpaired_electrons": 3, "carriers": "some away from the defect"}], "unpaired_electrons_tried_in_either_method": [1, 3], "starts": {"HSE06": 2, "r²SCAN": 18}, "largest_force_ev_per_angstrom": 0.008, "relaxed_positions_of_atoms_that_moved_over_0.15_angstrom": {"In3": [4.62, 6.54, 10.55], "In9": [1.23, 5.07, 9.79], "In33": [7.8, 5.95, 1.81], "O42": [10.25, 5.71, 1.82], "O51": [1.73, 5.68, 3.64], "O56": [3.9, 7.53, 0.67], "O69": [-0.08, 6.36, 10.85], "O71": [8.52, 7.64, 2.98], "O75": [-1.14, 2.86, 7.49], "O78": [11.48, 4.41, 5.05], "O90": [8.43, 6.37, -0.19], "O94": [1.18, 8.3, 2.68], "O95": [2.77, 4.3, 0.55], "Pd105": [2.61, 6.37, 1.85]}}, {"charge": "−3", "unpaired_electrons": 0, "carriers": "on or beside the defect", "formation_energy_in_r2scan_ev": 10.01, "correction_included_in_hse06_ev": 0.94, "bonds_of_the_added_Pd": "O at 1.98, O at 2.08, In at 2.63 Å", "other_minima": [{"uncorrected_energy_over_this_in_hse06_ev": 0.0, "unpaired_electrons": 2, "carriers": "some away from the defect"}], "unpaired_electrons_tried_in_either_method": [0, 2], "starts": {"HSE06": 2, "r²SCAN": 13}, "largest_force_ev_per_angstrom": 0.022, "relaxed_positions_of_atoms_that_moved_over_0.15_angstrom": {"In2": [7.03, 8.53, 10.86], "In3": [4.56, 6.51, 10.53], "In12": [3.49, 9.41, 10.59], "In16": [3.01, 4.75, 4.97], "In20": [4.98, 7.99, 2.77], "In25": [3.12, 10.46, 5.91], "In33": [7.74, 5.89, 1.75], "O42": [10.34, 5.71, 1.78], "O45": [6.34, 7.47, 1.26], "O47": [4.46, 3.29, 9.92], "O56": [3.63, 7.42, 0.35], "O63": [1.88, 9.12, 9.31], "O64": [5.98, 6.65, 4.3], "O65": [10.27, 10.15, 3.2], "O69": [-0.05, 6.34, 10.83], "O78": [11.55, 4.44, 4.99], "O79": [3.85, 8.8, 7.25], "O84": [3.84, 8.69, 4.52], "O90": [8.43, 6.48, -0.18], "O94": [1.05, 8.44, 2.75], "O95": [2.77, 4.15, 0.45], "O101": [3.04, 6.1, 9.0], "Pd105": [2.94, 6.54, 1.97]}}]}